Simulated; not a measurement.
{"title": "Selective deposition: H₂ [hydrogen] on what Ru(dmbd)(CO)₃ [tricarbonyl(2,3-dimethylbutadiene)ruthenium] leaves on wurtzite CoO(0001) with 5.7 bridging OH per nm² (a model of cobalt's native oxide)", "notation": "A star marks what is bound to the surface. ·H marks a molecule or ligand that has taken up a hydrogen. dmbd is 2,3-dimethylbutadiene and CO is carbonyl. Where an atom is called the face's, it may be the fragment's.", "series": [{"series": "Selective deposition: H₂ [hydrogen] on what Ru(dmbd)(CO)₃ [tricarbonyl(2,3-dimethylbutadiene)ruthenium] leaves on each surface", "what_changes": "the surface"}, {"series": "Selective deposition: H₂ [hydrogen] on what each precursor leaves on wurtzite CoO(0001) with 5.7 bridging OH per nm² (a model of cobalt's native oxide)", "what_changes": "the precursor"}, {"series": "Selective deposition: each co-reactant on what Ru(dmbd)(CO)₃ [tricarbonyl(2,3-dimethylbutadiene)ruthenium] leaves on wurtzite CoO(0001) with 5.7 bridging OH per nm² (a model of cobalt's native oxide)", "what_changes": "the co-reactant"}], "method": {"slab": "The slab was cut from the bulk crystal, with 3 bilayers, an OH across each pair of top Co, and H on half of its back's O, so that every Co is Co(II) with four bonds. The whole slab was relaxed, and its lowest bilayer then held. An anneal with a learned potential moved half of the OH to other pairs, which r²SCAN+rVV10 found lower. Its moments are opposed, in the lowest collinear order that a search found, and its lattice is kept hexagonal. It carries the product of the fastest first reaction that was found, Ru(dmbd)(CO)₃ → Ru(dmbd)(CO)₂* + CO. For this record DFT relaxed all but the 40 held atoms of the slab's 141 (Co₄₈RuC₈H₂₆O₅₈), in a periodic cell of 12.74 by 12.74 Å at 120° (1.40 nm²) that is 30 Å high.", "dft": "Plane-wave PAW DFT in our DFT code, with a cutoff of 540 eV (around which the plane waves fade out), the Γ point alone, Gaussian smearing of 0.01 eV and a dipole correction. Each gas is one molecule in a box, at the same cutoff. Structures were converged on r²SCAN+rVV10's own forces, to 0.03 eV/Å unless a doubt says otherwise, by our optimiser, in which a learned potential only chooses the next point. Each energy is then a single point with a search for lower electronic states, magnetic ones included. That search keeps the slab's magnetic order. The values in HSE06-D3(BJ), optB88-vdW and rev-vdW-DF2 are such single points on r²SCAN+rVV10's structures, and not those methods' own minima or saddles. ωB97M-V was run only where r²SCAN+rVV10 gives the slab a gap of over 1.2 eV in all the states concerned.", "search_for_poses": "The bound state is the lowest unreacted one that the searches for reactions met, so only places near the reacting sites were tried.", "search_for_reactions": "The sorts of reaction were chosen by rule, from the molecule's groups and the face's sites. Each was searched with the potential PET-MAD (PET-MAD-S 1.6, learned from r²SCAN without spin), with D3(BJ) added, from many docked starts at a few sites of each kind, by climbing from half-made bonds and by driving them. A second search with a learned potential proposed further paths. DFT followed the likeliest paths of the likeliest sorts, going by their tops and by how firmly their products are held. A product is its own path's, and a lower one may lie at another site. A saddle has a negative curvature in DFT, and was followed down on both sides. No barrier was searched for between the gas, the bound state and a path's own start. A lower path, or another reaction altogether, may exist.", "warnings": "The optimiser's points go through the program's interface for dynamics, which can warn of a trajectory's energy whenever the search jumps to an unrelated structure. A real change of electronic state at a given structure shows against its single point, and is then listed as a doubt.", "states": "All of these are r²SCAN+rVV10's, unless a key names another method. An atom's number is its place in the cell, and a bonded neighbour is any atom within about 1.3 times the sum of the covalent radii, which at a saddle can be a mere contact. Energies count from the surface before the step, with any arriving gas far away. An imaginary wavenumber is from DFT's curvature along a direction that the optimiser's model gave, so its size is a lower limit. Atoms' moments are Hirshfeld's. A slab's gap and edges are those of the whole thin slab at its k-points, surface states and underside included, so they aren't the material's own. Where a molecule has no bound empty level, its LUMO is a state of its box. The dipole is the whole cell's, and is positive where its positive end is on top. Lists of vibrations hold the other atoms still, and so can give a smaller imaginary one. Positions are those of the molecule and the atoms that hold it, with the vacuum along +z."}, "known_errors": ["This method's transition states missed our check against measurements: r²SCAN+rVV10 put 18 of 19, mostly of small molecules on silicon and metals, lower against the gas than experiments do, and was off by 0.38 eV on average (76% of their mean size, or 3.7 decades in a rate at 250 °C), and rev-vdW-DF2 by 0.30 eV (59%). A second check judged r²SCAN+rVV10's mean errors by pass marks that we fixed beforehand. Its measurements are mostly of small molecules, and its desorptions mostly of weakly bound ones, near 200 K. The 55 free-energy barriers to desorption from metals were 22% off, mostly too high, which passes, but is no better than guessing one value for all (rev-vdW-DF2 was 30% off, mostly too low, and misses). Without Au and Ag r²SCAN+rVV10's error is 32%, which would miss. The 31 on bare oxides and graphite were 18% off, which passes (rev-vdW-DF2 was 29% off, and misses). The 20 prefactors of desorption were 1.5 decades off, mostly too high, which only just passes, but is no better than guessing one value for all. The 16 free-energy barriers to a first reaction on metals were 26% off, mostly too low, which misses (rev-vdW-DF2 was 26% off, mostly too low, and misses). The 14 free-energy barriers to a layer's decomposition on metals were 51% off, mostly too high, which misses, and is no better than guessing one value for all (rev-vdW-DF2 was 50% off, and misses). The worst was four times too high, in a perfect layer that left its fragments no free site, and 3 more layers gave no value. The 10 chances that a precursor reacts at a collision were 4.2 decades off, too high in 8, which misses, and is no better than guessing one value for all (rev-vdW-DF2 was 4.0 decades off, too high in 8, and misses). About half of those references are our estimates from the dose that saturates a face, whereas the calculation is for its best site. The 12 chances that H₂ or CH₄ reacts at a collision with a metal were 1.6 decades off, too high in 12, which passes (rev-vdW-DF2 was 1.0 decades off, too high in 10, and passes). The 43 full layers' densities were 27% off, which misses. On metals the outcome was right for 42 of 43 molecules that react on heating, and 18 of 27 that leave whole, which misses. Another 5 of its slowest cases hadn't ended. No rate was checked for a precursor of Mo, Ru or Hf, on a native oxide, or for any precursor on a layer.", "In r²SCAN+rVV10, 39 bound states moved by 0.02 eV on average (1% of the binding), and by 0.2 eV at most. The tops of 34 fastest reactions moved by 0.11 eV (11% of the barrier): four were lower by 0.1 to 0.5 eV, and three were higher, the worst by 0.8 and 1.2 eV. Once a slower reaction's top fell by 0.5 eV, which made it the fastest. Both searches share their potentials and their rules for sites, so they can miss the same path.", "Four cases with cobalt's spin, three of them on its oxide, were repeated in VASP as r²SCAN+rVV10 single points. Of their 14 energies, 12 agree within 0.03 eV (by 1% of their mean size, on average). The other two are 0.4 and 1.1 eV higher in VASP (32% and 24%), which kept another spin in the first, and probably another electronic state in the second. Two repeats on the metal didn't finish.", "Outside the rates, energies are electronic ones, extrapolated to no smearing, with no zero-point, thermal or entropy terms and no spin–orbit coupling. They hold for this slab and coverage, and the slab's size wasn't varied for this case.", "The face is one ideal slab, without steps, defects or impurities other than any that its description names, and it carries one such molecule in each cell.", "These are calculated steps on ideal slabs, and no forecast of whether or where a film grows, even where the methods agree. A rule that we built on such steps called 22 of 50 published cases of selective deposition rightly (44%), where always saying “no selectivity” gets 25.", "On the cobalt oxide, rev-vdW-DF2 and optB88-vdW nearly close the slab's gap (to 0.1 and 0.2 eV, against 0.9 in r²SCAN+rVV10 and 2.6 in HSE06-D3(BJ)), so their values there deserve less trust. For two layers' loss by heat they put the products 0.4 to 1.1 eV (18 to 36%) below r²SCAN+rVV10's, where HSE06-D3(BJ) put them 0.3 eV above."], "doubts": ["A real native oxide is disordered, has the metal beneath it, and is closer to Co(OH)₂ and rock-salt CoO, whose Co has six bonds. Wurtzite stands in for those because a rock-salt slab had several orbital states within about 0.1 eV, between which repeated runs differed. No Hubbard U is applied to Co."], "binding": {"value": {"quantity": "adsorption energy, which is negative where it binds. With its sign turned it's the barrier to desorption, if none lies in the way of adsorption", "eV": {"r²SCAN+rVV10": -0.12, "HSE06-D3(BJ)": -0.13, "optB88-vdW": -0.1, "rev-vdW-DF2": -0.07}, "agreement": "The slab's 4 methods with dispersion agree on the sign, and span 0.06 eV, or 50% of r²SCAN+rVV10's value."}, "held_by": "no bond or hydrogen bond, going by distances", "shortest_distances_Å": {"its H to the face's Co": 2.98}, "states": {"the surface alone": {"bonded_neighbours_Å": {"Co87": "O72 1.95, O107 1.96, O71 1.99, O67 2.01", "O119": "H120 0.96, Co92 1.97, Co96 2.00"}, "bader_charges_e": {"Co87": 1.28, "O119": -1.23}, "moments_muB": {"cell": 0.0, "Co96": -2.57, "Co88": 2.56, "Co93": 2.56, "Co94": -2.56}, "gap_eV": {"r²SCAN+rVV10": 0.93, "HSE06-D3(BJ)": 2.61}, "band_edges_from_the_vacuum_eV": {"r²SCAN+rVV10": {"highest_filled": -3.64, "lowest_empty": -2.71}, "HSE06-D3(BJ)": {"highest_filled": -4.68, "lowest_empty": -2.06}}, "dipole_e_Å": -0.3}, "the free molecule": {"bonded_neighbours_Å": {"H142": "H143 0.74", "H143": "H142 0.74"}, "bader_charges_e": {"H142": 0.0, "H143": 0.0}, "homo_lumo_gap_eV": {"r²SCAN+rVV10": 10.91, "HSE06-D3(BJ)": 11.49}}, "the bound molecule": {"bonded_neighbours_Å": {"Co87": "O72 1.95, O107 1.96, O71 1.99, O67 2.01", "O119": "H120 0.96, Co92 1.97, Co96 2.01", "H142": "H143 0.75", "H143": "H142 0.75"}, "bader_charges_e": {"Co87": 1.28, "O119": -1.23, "H142": 0.02, "H143": -0.03, "sum over the atoms from the gas": -0.01}, "moments_muB": {"cell": 0.0, "Co96": -2.57, "Co93": 2.56, "Co88": 2.56, "Co94": -2.56}, "gap_eV": {"r²SCAN+rVV10": 0.94, "HSE06-D3(BJ)": 2.63}, "dipole_e_Å": -0.3}}, "vibrations": {"method": "r²SCAN+rVV10, harmonic, with imaginary wavenumbers written as negative", "moving_atoms": "H2", "zero_point_energy_less_the_reactants_eV": 0.06, "wavenumbers_per_cm": [4310, 346, 280, 191, 157, 94]}, "positions_Å": "O67 -1.76 6.55 12.02; O71 1.71 6.38 12.31; O72 0.10 9.09 12.34; Co87 -0.03 7.21 12.81; Co92 1.77 9.97 12.82; Co96 4.59 10.13 12.99; O107 -0.63 6.01 14.24; O119 3.06 10.21 14.28; H120 2.93 10.98 14.85; H142 1.82 8.20 15.34; H143 1.41 7.58 15.39"}, "reactions": [{"sort": "displacement of the whole fragment from the face", "equation": "Ru(dmbd)(CO)₂* + H₂ → Ru(dmbd)(CO)₂(H₂), which leaves the face", "reacting_bonds": {"where_the_path's_search_began": "at the grafted Ru", "bonds_to_form": ["Ru121–H143"], "bonds_to_break": ["Ru121–O105"], "pairs_that_the_search_drew_together": ["Ru121–H142"], "bonds_free_to_break_or_stay": ["H142–H143"]}, "outcome": "One saddle was found on the path. The product has a lower form, which DFT relaxed from the clean surface, and the way to it wasn't calculated.", "doubts": ["Some of these results are doubtful; see the notes after them."], "values": [{"quantity": "barrier, from the bound molecule to the highest saddle", "eV": {"r²SCAN+rVV10": 1.13, "HSE06-D3(BJ)": 1.2, "optB88-vdW": 1.06, "rev-vdW-DF2": 1.02}, "agreement": "The slab's 4 methods with dispersion span 0.18 eV, or 16% of r²SCAN+rVV10's value."}, {"quantity": "energy of the highest saddle, from the reactants apart", "eV": {"r²SCAN+rVV10": 1.01, "HSE06-D3(BJ)": 1.07, "optB88-vdW": 0.96, "rev-vdW-DF2": 0.95}, "agreement": "The slab's 4 methods with dispersion agree on the sign, and span 0.12 eV, or 12% of r²SCAN+rVV10's value."}, {"quantity": "reaction energy with all the products on the surface, from the reactants apart", "eV": {"r²SCAN+rVV10": 0.15, "HSE06-D3(BJ)": -0.09, "optB88-vdW": 0.36, "rev-vdW-DF2": 0.32}, "agreement": "The slab's 4 methods with dispersion disagree on the sign, and span 0.45 eV, or 300% of r²SCAN+rVV10's value."}, {"quantity": "reaction energy with the by-product in the gas, from the reactants apart", "eV": {"r²SCAN+rVV10": 1.63, "HSE06-D3(BJ)": 1.26, "optB88-vdW": 1.6, "rev-vdW-DF2": 1.29}, "agreement": "The slab's 4 methods with dispersion agree on the sign, and span 0.37 eV, or 23% of r²SCAN+rVV10's value."}, {"quantity": "the same, with the product in its settled form", "eV": {"r²SCAN+rVV10": 1.23, "HSE06-D3(BJ)": 0.69, "optB88-vdW": 1.32, "rev-vdW-DF2": 1.06}, "agreement": "The slab's 4 methods with dispersion agree on the sign, and span 0.63 eV, or 51% of r²SCAN+rVV10's value."}, {"quantity": "desorption energy of the by-product, which includes the surface's relaxation afterwards, with no barrier searched for", "eV": {"r²SCAN+rVV10": 1.48, "HSE06-D3(BJ)": 1.35, "optB88-vdW": 1.24, "rev-vdW-DF2": 0.97}, "agreement": "The slab's 4 methods with dispersion agree on the sign, and span 0.51 eV, or 34% of r²SCAN+rVV10's value."}], "notes": ["rev-vdW-DF2's values are less sure, since the program warned of the surface after the step (lower energy magnetic state)."], "states": [{"state": "the path's start", "is": "a minimum", "energy_eV": -0.12, "lengths_Å": {"Ru121–H143": 5.05, "Ru121–O105": 2.2, "Ru121–H142": 5.77, "H142–H143": 0.75}, "bonded_neighbours_Å": {"O105": "H106 0.96, Co86 1.96, Ru121 2.20", "Ru121": "C140 1.89, C138 1.90, C127 2.13, C125 2.18, C122 2.22, C123 2.23, O105 2.20", "H142": "H143 0.75", "H143": "H142 0.75"}, "bader_charges_e": {"O105": -1.2, "Ru121": 0.88, "H142": 0.02, "H143": -0.03, "sum over the atoms from the gas": -0.01}, "moments_muB": {"cell": 0.0, "Co96": -2.57, "Co93": 2.56, "Co88": 2.56, "Co94": -2.56}, "gap_eV": {"r²SCAN+rVV10": 0.94, "HSE06-D3(BJ)": 2.63}, "dipole_e_Å": -0.3}, {"state": "the saddle", "is": "a saddle", "energy_eV": 1.01, "lengths_Å": {"Ru121–H143": 2.08, "Ru121–O105": 3.02, "Ru121–H142": 2.14, "H142–H143": 0.79}, "angles_deg": {"O105–Ru121–H143": 56, "H142–H143–Ru121": 84}, "imaginary_wavenumber_per_cm": 276, "bonded_neighbours_Å": {"O105": "H106 0.96, Co86 1.92", "Ru121": "C138 1.89, C140 1.91, C127 2.12, C125 2.18, C123 2.26, C122 2.27", "H142": "H143 0.79", "H143": "H142 0.79"}, "bader_charges_e": {"O105": -1.22, "H142": 0.13, "H143": -0.12}, "moments_muB": {"cell": 0.0, "Co96": -2.57, "Co93": 2.56, "Co94": -2.56, "Co85": -2.55}, "gap_eV": {"r²SCAN+rVV10": 0.69, "HSE06-D3(BJ)": 2.25}, "dipole_e_Å": -0.08}, {"state": "the path's end", "is": "a minimum", "energy_eV": 0.15, "lengths_Å": {"Ru121–H143": 1.65, "Ru121–O105": 3.72, "Ru121–H142": 2.74, "H142–H143": 1.47}, "bonded_neighbours_Å": {"O105": "H106 0.97, H142 0.99, Co86 2.11", "Ru121": "H143 1.65, C140 1.87, C138 1.89, C125 2.21, C122 2.21, C123 2.21, C127 2.21", "H142": "O105 0.99", "H143": "Ru121 1.65"}, "bader_charges_e": {"O105": -1.2, "Ru121": 0.71, "H142": 0.59, "H143": -0.32}, "moments_muB": {"cell": 0.0, "Co96": -2.57, "Co88": 2.56, "Co93": 2.56, "Co94": -2.56}, "gap_eV": {"r²SCAN+rVV10": 0.94, "HSE06-D3(BJ)": 2.63}, "dipole_e_Å": -0.42, "other_bonds_since_the_reactants": "O105–H142 formed"}, {"state": "the surface after the step", "is": "a minimum", "bonded_neighbours_Å": {"O105": "H106 0.96, Co86 1.95, Co91 2.04"}, "bader_charges_e": {"O105": -1.23}, "moments_muB": {"cell": 0.0, "Co95": 2.57, "Co93": 2.57, "Co91": -2.57, "Co94": -2.56}, "gap_eV": {"r²SCAN+rVV10": 0.86, "HSE06-D3(BJ)": 2.49}, "band_edges_from_the_vacuum_eV": {"r²SCAN+rVV10": {"highest_filled": -4.17, "lowest_empty": -3.31}, "HSE06-D3(BJ)": {"highest_filled": -5.22, "lowest_empty": -2.74}}, "dipole_e_Å": -0.76, "other_bonds_since_the_reactants": "Co91–O105 formed"}, {"state": "the leaving gas", "is": "a molecule of RuC₈H₁₂O₂", "lengths_Å": {"Ru121–H143": 1.76, "Ru121–H142": 1.77, "H142–H143": 0.87}, "bonded_neighbours_Å": {"Ru121": "H143 1.76, H142 1.77, C138 1.89, C140 1.91, C127 2.15, C125 2.19, C122 2.21, C123 2.22", "H142": "H143 0.87, Ru121 1.77", "H143": "H142 0.87, Ru121 1.76"}, "bader_charges_e": {"Ru121": 0.77, "H142": -0.01, "H143": -0.02}, "homo_lumo_gap_eV": {"r²SCAN+rVV10": 4.29, "HSE06-D3(BJ)": 5.14}}, {"state": "the settled product", "bonded_neighbours_Å": {"O105": "H106 0.96, Co86 1.98, Co81 1.99"}, "bader_charges_e": {"O105": -1.24}, "moments_muB": {"cell": 0.0, "Co88": 2.56, "Co85": -2.56, "Co86": 2.56, "Co87": -2.56}, "gap_eV": {"r²SCAN+rVV10": 0.94, "HSE06-D3(BJ)": 2.61}, "dipole_e_Å": -0.71}], "vibrations_at_its_top": {"method": "r²SCAN+rVV10, harmonic, with imaginary wavenumbers written as negative", "moving_atoms": "C8H13O3Ru", "zero_point_energy_less_the_reactants_eV": 0.11, "wavenumbers_per_cm": [3764, 3549, 3227, 3181, 3141, 3137, 3118, 3101, 3095, 3086, 3026, 3014, 1990, 1715, 1515, 1509, 1498, 1492, 1473, 1466, 1427, 1406, 1400, 1362, 1293, 1201, 1051, 1041, 1039, 1020, 1017, 1002, 988, 918, 912, 876, 853, 801, 731, 708, 672, 627, 594, 564, 532, 530, 513, 500, 480, 463, 458, 437, 432, 419, 405, 333, 315, 303, 265, 243, 203, 185, 154, 149, 148, 125, 107, 102, 87, 70, 66, 60, 39, 23, -286]}, "positions_Å": {"the saddle": "Co81 -0.14 2.00 12.98; Co86 1.74 4.51 12.86; O105 1.78 4.31 14.76; H106 2.68 4.30 15.10; Ru121 -0.39 2.56 15.93; C122 1.40 1.48 16.81; C123 0.85 2.31 17.81; C124 1.70 3.37 18.43; C125 -0.56 2.22 18.08; C126 -1.26 3.11 19.06; C127 -1.27 1.23 17.32; H128 2.39 1.70 16.45; H129 1.10 0.44 16.69; H130 2.51 3.66 17.75; H131 1.15 4.27 18.71; H132 2.16 2.96 19.33; H133 -0.88 4.13 19.06; H134 -1.15 2.71 20.07; H135 -2.33 3.15 18.83; H136 -2.36 1.24 17.42; H137 -0.86 0.24 17.18; C138 -2.07 3.37 15.66; O139 -3.11 3.86 15.71; C140 -0.38 1.08 14.73; O141 -0.48 -0.11 14.69; H142 0.61 4.44 16.09; H143 -0.04 4.51 16.54", "the surface after the step": "Co86 1.79 4.62 12.87; Co91 3.24 7.09 13.08; O105 2.61 5.61 14.34; H106 3.22 5.23 14.97"}, "notes_on_the_results": {"doubts": ["By the path's end, O105–H142 formed, and H142–H143 parted too. The energies include that."]}}, {"sort": "transfer of its hydrogen to the fragment's dmbd", "equation": "Ru(dmbd)(CO)₂* + H₂ → RuH(CO)₂(dmbd·H)*", "reacting_bonds": {"where_the_path's_search_began": "with its hydrogen going to a CH₂ bonded to one C and one Ru", "bonds_to_form": ["H143–C122", "Ru121–H142"], "bonds_to_break": ["H142–H143"], "bonds_free_to_break_or_stay": ["Ru121–C122"]}, "outcome": "Two saddles were found on the path. The product has a lower form, which a learned potential found and DFT relaxed, and the way to it wasn't calculated. The reaction energy is that form's.", "values": [{"quantity": "barrier, from the bound molecule to the highest saddle", "eV": {"HSE06-D3(BJ)": 1.32, "optB88-vdW": 1.53, "rev-vdW-DF2": 1.45}}, {"quantity": "energy of the highest saddle, from the reactants apart", "eV": {"HSE06-D3(BJ)": 1.19, "optB88-vdW": 1.43, "rev-vdW-DF2": 1.38}}, {"quantity": "reaction energy with all the products on the surface, from the reactants apart", "eV": {"r²SCAN+rVV10": -0.24, "HSE06-D3(BJ)": -0.3, "optB88-vdW": -0.38, "rev-vdW-DF2": -0.3}, "agreement": "The slab's 4 methods with dispersion agree on the sign, and span 0.14 eV, or 58% of r²SCAN+rVV10's value."}], "states": [{"state": "saddle 2", "is": "a saddle", "lengths_Å": {"H143–C122": 1.49, "Ru121–H142": 1.71, "H142–H143": 1.07, "Ru121–C122": 2.27}, "angles_deg": {"H142–H143–C122": 163, "Ru121–C122–H143": 48, "H143–H142–Ru121": 71, "C122–Ru121–H142": 78}, "imaginary_wavenumber_per_cm": 1033, "bonded_neighbours_Å": {"Ru121": "H143 1.69, H142 1.71, C140 1.89, C138 1.91, C127 2.14, C122 2.27, O105 2.22", "C122": "H128 1.09, H129 1.10, C123 1.49, Ru121 2.27", "H142": "Ru121 1.71", "H143": "Ru121 1.69"}, "bader_charges_e": {"Ru121": 0.91, "C122": -0.21, "H142": -0.17, "H143": 0.14, "sum over the atoms from the gas": -0.02}, "moments_muB": {"cell": 0.0, "Co96": -2.57, "Co93": 2.56, "Co88": 2.56, "Co95": 2.56}, "gap_eV": {"r²SCAN+rVV10": 0.91, "HSE06-D3(BJ)": 2.6}, "dipole_e_Å": -0.51, "other_bonds_since_the_reactants": "Ru121–C123 and Ru121–C125 parted"}, {"state": "the settled product", "bonded_neighbours_Å": {"Ru121": "H142 1.72, C140 1.83, C138 1.90, C127 2.18, O105 2.11, Co81 2.64", "C122": "H143 1.09, H129 1.10, H128 1.10, C123 1.49", "H142": "Ru121 1.72, Co85 1.74", "H143": "C122 1.09"}, "bader_charges_e": {"Ru121": 0.81, "C122": 0.02, "H142": -0.37, "H143": 0.0}, "moments_muB": {"cell": 0.0, "Co88": 2.61, "Co93": 2.56, "Co96": -2.56, "Co87": -2.56}, "gap_eV": {"r²SCAN+rVV10": 0.41, "HSE06-D3(BJ)": 1.57}, "dipole_e_Å": -0.58}]}, {"sort": "displacement of the fragment's CO", "equation": "Ru(dmbd)(CO)₂* + H₂ → Ru(dmbd)(CO)(H₂)* + CO", "reacting_bonds": {"where_the_path's_search_began": "at the grafted Ru", "bonds_to_form": ["Ru121–H143"], "bonds_to_break": ["Ru121–C138"], "pairs_that_the_search_drew_together": ["Ru121–H142"], "bonds_free_to_break_or_stay": ["H142–H143"]}, "outcome": "Two saddles were found on the path.", "doubts": ["Some of these results are doubtful; see the notes after them."], "values": [{"quantity": "barrier, from the bound molecule to the highest saddle", "eV": {"r²SCAN+rVV10": 1.44, "HSE06-D3(BJ)": 1.92, "optB88-vdW": 1.18, "rev-vdW-DF2": 1.15}, "agreement": "The slab's 4 methods with dispersion span 0.77 eV, or 53% of r²SCAN+rVV10's value."}, {"quantity": "energy of the highest saddle, from the reactants apart", "eV": {"r²SCAN+rVV10": 1.33, "HSE06-D3(BJ)": 1.79, "optB88-vdW": 1.07, "rev-vdW-DF2": 1.08}, "agreement": "The slab's 4 methods with dispersion agree on the sign, and span 0.72 eV, or 54% of r²SCAN+rVV10's value."}, {"quantity": "reaction energy with all the products on the surface, from the reactants apart", "eV": {"r²SCAN+rVV10": 0.68, "HSE06-D3(BJ)": 0.95, "optB88-vdW": 0.5, "rev-vdW-DF2": 0.46}, "agreement": "The slab's 4 methods with dispersion agree on the sign, and span 0.49 eV, or 72% of r²SCAN+rVV10's value."}, {"quantity": "reaction energy with the by-product in the gas, from the reactants apart", "eV": {"r²SCAN+rVV10": 1.4, "HSE06-D3(BJ)": 1.13, "rev-vdW-DF2": 1.38}}, {"quantity": "desorption energy of the by-product, which includes the surface's relaxation afterwards, with no barrier searched for", "eV": {"r²SCAN+rVV10": 0.72, "HSE06-D3(BJ)": 0.18, "optB88-vdW": 0.92, "rev-vdW-DF2": 0.92}, "agreement": "The slab's 4 methods with dispersion agree on the sign, and span 0.74 eV, or 103% of r²SCAN+rVV10's value."}], "notes": ["Where two minima follow each other on the path, the saddle between them wasn't located. They can differ in conformation or in bonding."], "states": [{"state": "saddle 1", "is": "a saddle", "energy_eV": 1.33, "lengths_Å": {"Ru121–H143": 5.13, "Ru121–C138": 2.65, "Ru121–H142": 5.58, "H142–H143": 0.75}, "angles_deg": {"C138–Ru121–H143": 157, "H142–H143–Ru121": 123}, "imaginary_wavenumber_per_cm": 98, "bonded_neighbours_Å": {"Ru121": "C140 1.85, C125 2.13, C123 2.16, C127 2.19, C122 2.25, O105 2.07", "C138": "O139 1.15, Co84 1.97", "H142": "H143 0.75", "H143": "H142 0.75"}, "bader_charges_e": {"Ru121": 0.77, "C138": 0.88, "H142": -0.02, "H143": 0.0}, "moments_muB": {"cell": 0.0, "Co96": -2.58, "Co90": 2.57, "Co87": -2.56, "Co93": 2.56}, "gap_eV": {"r²SCAN+rVV10": 0.6, "HSE06-D3(BJ)": 1.88}, "dipole_e_Å": -0.39, "other_bonds_since_the_reactants": "Co84–C138 and Co90–O111 formed, and Co84–O111 parted"}, {"state": "the path's end", "is": "a minimum", "energy_eV": 0.68, "lengths_Å": {"Ru121–H143": 1.81, "Ru121–C138": 5.75, "Ru121–H142": 1.76, "H142–H143": 0.85}, "bonded_neighbours_Å": {"Ru121": "H142 1.76, H143 1.81, C140 1.85, C127 2.13, C122 2.13, C125 2.19, C123 2.20, O105 2.20", "C138": "O139 1.14, Co95 1.91", "H142": "H143 0.85, Ru121 1.76", "H143": "H142 0.85, Ru121 1.81"}, "bader_charges_e": {"Ru121": 0.79, "C138": 0.98, "H142": -0.01, "H143": -0.05}, "moments_muB": {"cell": 0.0, "Co93": 2.56, "Co88": 2.56, "Co96": -2.56, "Co87": -2.55}, "gap_eV": {"r²SCAN+rVV10": 0.49, "HSE06-D3(BJ)": 2.63}, "dipole_e_Å": -0.3, "other_bonds_since_the_reactants": "Co95–C138 formed"}, {"state": "the surface after the step", "is": "a minimum", "lengths_Å": {"Ru121–H143": 1.81, "Ru121–H142": 1.76, "H142–H143": 0.85}, "bonded_neighbours_Å": {"Ru121": "H142 1.76, H143 1.81, C140 1.85, C127 2.13, C122 2.13, C125 2.19, C123 2.20, O105 2.21", "H142": "H143 0.85, Ru121 1.76", "H143": "H142 0.85, Ru121 1.81"}, "bader_charges_e": {"Ru121": 0.79, "H142": -0.01, "H143": -0.05}, "moments_muB": {"cell": 0.0, "Co96": -2.58, "Co93": 2.56, "Co88": 2.56, "Co87": -2.55}, "gap_eV": {"r²SCAN+rVV10": 0.93, "HSE06-D3(BJ)": 2.61}, "band_edges_from_the_vacuum_eV": {"r²SCAN+rVV10": {"highest_filled": -3.63, "lowest_empty": -2.7}, "HSE06-D3(BJ)": {"highest_filled": -4.7, "lowest_empty": -2.09}}, "dipole_e_Å": -0.29}], "notes_on_the_results": {"doubts": ["The path's start lies 0.56 eV above the adsorbed complex. No path up to it was converged, so a higher saddle may lie there.", "By intermediate 1, Co90–O111 formed too. The energies include that.", "Another proposed path, which might be lower, came to nothing in DFT. The path has a hump, at which no saddle was found."]}}], "rates": {"about": "Rates are by transition-state theory, from each named method's energies on r²SCAN+rVV10's structures, with a value for each temperature. The spread is the range of the methods' logarithms. rev-vdW-DF2 and optB88-vdW are close kin, so their agreement shows little. Gases are ideal, with their translation, rigid rotation, symmetry number and spin. Calculated vibrations are r²SCAN+rVV10's harmonic ones, of the whole molecule and of the surface's light atoms that it engages. A small imaginary one counts as real, and any under 50 cm⁻¹ is raised to that. Estimated vibrations come from a rule of ours, which turns a gas's rigid motions into soft vibrations and is fitted to calculated ones, so their prefactors are only typical ones. On 919 calculated states, most of them outside that fit, it misses the free energy's thermal part by 12% on average (about 13-fold in a rate at 280 °C), and by far more with bulky ligands, so it's shifted to match a like calculated state where there is one. Every site is taken to cover 0.2 nm², to match the calculated one, to ignore its neighbours and to trap each molecule that strikes it while it's empty. Desorption follows from that by detailed balance. “At once” marks a constant over kT/h, about 10¹³ s⁻¹, where this theory fails and no spread is given. A reaction's rate is how fast an unreacted site is converted for good, if that were its only reaction. A product can fall back until its by-product leaves, or until a further step uses it up, which is assumed to take a second. Only the time that a site spends unreacted is counted, so a rate can exceed that step's. The rate includes the wait for a molecule, so it can't exceed the collisions, and methods that all reach that limit may still differ on the barrier. Tunnelling, other conformers and a weakly bound molecule's free gliding are left out, so the spread isn't the whole error. These are single steps on an ideal face, and not rates of growth.", "celsius": [150, 250, 350, 450], "gas_pressure_Pa": 10, "log10_collisions_with_a_site_per_second": [5.3, 5.2, 5.2, 5.1], "the_whole_molecule": {"vibrations": "calculated", "entropy_of_adsorption_J_per_mol_K_at_250_C_and_1_bar": -78, "desorption": {"log10_prefactor_per_second_at_250_C": 13.1, "arrhenius_activation_energy_eV_at_250_C": {"r²SCAN+rVV10": 0.03, "optB88-vdW": 0.01, "HSE06-D3(BJ)": 0.04}, "log10_rate_constant_per_second": {"r²SCAN+rVV10": [12.8, 12.8, 12.9, 12.9], "rev-vdW-DF2": ["at once", "at once", "at once", "at once"], "optB88-vdW": [12.9, 12.9, 13.0, 12.9], "HSE06-D3(BJ)": [12.6, 12.7, 12.7, 12.8]}}, "log10_share_of_sites_taken_if_it_did_not_react": {"r²SCAN+rVV10": [-7.5, -7.6, -7.7, -7.7], "rev-vdW-DF2": [-8.1, -8.1, -8.1, -8.0], "optB88-vdW": [-7.6, -7.7, -7.8, -7.8], "HSE06-D3(BJ)": [-7.3, -7.5, -7.6, -7.6], "spread": [0.8, 0.6, 0.5, 0.4]}}, "reactions": [{"equation": "Ru(dmbd)(CO)₂* + H₂ → Ru(dmbd)(CO)₂(H₂), which leaves the face", "vibrations": "calculated", "over_its_transition_state_from_the_bound_molecule": {"log10_prefactor_per_second_at_250_C": 11.5, "arrhenius_activation_energy_eV_at_250_C": {"r²SCAN+rVV10": 1.13, "rev-vdW-DF2": 1.03, "optB88-vdW": 1.07, "HSE06-D3(BJ)": 1.21}, "log10_rate_constant_per_second": {"r²SCAN+rVV10": [-2.0, 0.6, 2.3, 3.6], "rev-vdW-DF2": [1.6, 3.2, 4.3], "optB88-vdW": [-1.2, 1.2, 2.9, 4.1], "HSE06-D3(BJ)": [-2.9, -0.1, 1.8, 3.1]}}, "log10_reverse_rate_constant_per_second": {"r²SCAN+rVV10": [3.1, 5.0, 7.1], "rev-vdW-DF2": [5.9, 7.2, 8.1, 8.7], "optB88-vdW": [6.3, 7.6, 8.4, 9.0], "HSE06-D3(BJ)": [-0.4, 2.1, 3.8, 5.1]}, "desorption_of_its_by_product": {"log10_prefactor_per_second_at_250_C": 18.1, "arrhenius_activation_energy_eV_at_250_C": {"r²SCAN+rVV10": 1.32, "rev-vdW-DF2": 0.81, "optB88-vdW": 1.08, "HSE06-D3(BJ)": 1.2}, "log10_rate_constant_per_second": {"r²SCAN+rVV10": [2.4, 5.4, 7.4, 8.9], "rev-vdW-DF2": [8.4, 10.3, 11.5, 12.4], "optB88-vdW": [5.2, 7.7, 9.4, 10.5], "HSE06-D3(BJ)": [3.9, 6.6, 8.4]}}, "log10_chance_that_a_colliding_molecule_reacts_before_it_leaves": {"r²SCAN+rVV10": [-15.6, -12.4, -9.3], "rev-vdW-DF2": [-14.1, -11.7, -10.1, -8.9], "optB88-vdW": [-15.2, -11.9, -10.1, -8.9], "HSE06-D3(BJ)": [-15.4, -12.8, -11.0]}, "log10_rate_per_site_per_second_if_it_were_the_only_reaction": {"r²SCAN+rVV10": [-10.3, -7.2, -5.4, -4.1], "rev-vdW-DF2": [-8.8, -6.5, -4.9, -3.7], "optB88-vdW": [-10.0, -6.7, -4.9, -3.8], "HSE06-D3(BJ)": [-10.2, -7.6, -5.8, -4.5], "spread": [1.5, 1.1, 0.9]}}, {"equation": "Ru(dmbd)(CO)₂* + H₂ → RuH(CO)₂(dmbd·H)*", "note": "By r²SCAN+rVV10 at 350 °C its product mostly falls back, so its rate rests on the assumed further step, and would be higher if that is quicker.", "vibrations": "calculated", "over_its_transition_state_from_the_bound_molecule": {"log10_prefactor_per_second_at_250_C": 10.5, "log10_rate_constant_per_second": {"rev-vdW-DF2": [-6.5, -3.2, -1.0, 0.5], "optB88-vdW": [-7.4, -4.0, -1.7, 0.0], "HSE06-D3(BJ)": [-5.0, -2.0, 0.0, 1.4]}}, "log10_rate_per_site_per_second_if_it_were_the_only_reaction": {"rev-vdW-DF2": [-14.5, -11.3, -9.4, -9.2], "optB88-vdW": [-15.1, -11.7, -9.5, -8.7], "HSE06-D3(BJ)": [-12.3, -9.1, -9.2]}}, {"equation": "Ru(dmbd)(CO)₂* + H₂ → Ru(dmbd)(CO)(H₂)* + CO", "vibrations": "calculated and estimated", "over_its_transition_state_from_the_bound_molecule": {"log10_prefactor_per_second_at_250_C": 13.2, "log10_rate_constant_per_second": {"r²SCAN+rVV10": [-3.8, -0.5, 1.7, 3.3], "rev-vdW-DF2": [-0.3, 2.3, 4.1, 5.3], "optB88-vdW": [-0.6, 2.0, 3.8, 5.1], "HSE06-D3(BJ)": [-9.5, -5.1, -2.2, -0.1], "spread": [9.2, 7.4, 6.3, 5.4]}}, "log10_rate_per_site_per_second_if_it_were_the_only_reaction": {"r²SCAN+rVV10": [-11.6, -8.4, -6.3, -4.7], "rev-vdW-DF2": [-11.2, -8.0, -5.8, -4.3], "optB88-vdW": [-11.7, -8.4, -6.1, -4.5], "HSE06-D3(BJ)": [-16.8, -12.6, -9.8, -7.7], "spread": [5.6, 4.6, 4.0, 3.4]}}]}, "notes_on_the_results": {"doubts": ["The fragment is taken as given. By r²SCAN+rVV10 at 250 °C and 10 Pa it forms at 10^-7.1 s⁻¹ for each site."]}, "run_times": ["r²SCAN+rVV10 relaxation in our DFT code, with the learned potential PET-MAD, given Zn for Co, choosing the steps, 16 runs (120 to 143 atoms): 557 to 2,420 s each on 16 vCPUs (AMD EPYC, Intel Xeon).", "r²SCAN+rVV10 single point in our DFT code, with a search for lower electronic states, 31 runs (120 to 143 atoms): 245 to 1,660 s each on 16 vCPUs (AMD EPYC, Intel Xeon).", "r²SCAN+rVV10 relaxation of a molecule in our DFT code, with the learned potential PET-MAD choosing the steps, 3 runs (2 to 23 atoms): 13 to 41 s each on 8 vCPUs (AMD EPYC, Intel Xeon).", "r²SCAN+rVV10 single point of a molecule in our DFT code, with a search for lower electronic states, 3 runs (2 to 23 atoms): 18 to 64 s each on 8 vCPUs (AMD EPYC).", "search for the step's paths with the learned potential PET-MAD and D3(BJ), 3 runs (143 atoms): 5,762 to 5,967 s each on 16 vCPUs (AMD EPYC).", "first guesses at the step's saddles with the learned potential PET-MAD and D3(BJ), 3 runs (143 atoms): 466 to 955 s each on 16 vCPUs (AMD EPYC, Intel Xeon).", "searches for saddles and their ends with a learned potential, and not DFT, 8 runs (143 atoms): 26 to 685 s each on one shared H100.", "turning groups about their bonds, with no energies, 3 runs: 2 to 3 s each on 4 vCPUs (AMD EPYC).", "checks of the proposed structures with the learned potential PET-MAD and D3(BJ), 3 runs (143 atoms): 423 to 629 s each on 8 vCPUs (AMD EPYC).", "r²SCAN+rVV10 search for saddles and their ends in our DFT code, with the learned potential PET-MAD, given Zn for Co, choosing the steps, 10 runs (143 atoms): 3,109 to 52,001 s each on 16 vCPUs (AMD EPYC, Intel Xeon).", "anneals by molecular dynamics, and relaxations with a learned potential, and not DFT, 3 runs (120 to 143 atoms): 20 to 51 s each on one shared H100.", "rev-vdW-DF2 single point in our DFT code, with a search for lower electronic states, 3 runs (120 to 143 atoms): 168 to 380 s each on 16 vCPUs (AMD EPYC, Intel Xeon).", "optB88-vdW single point in our DFT code, with a search for lower electronic states, 3 runs (120 to 143 atoms): 177 to 512 s each on 16 vCPUs (AMD EPYC, Intel Xeon).", "HSE06-D3(BJ) single point in our DFT code, with a search for lower electronic states, 2 runs (141 to 143 atoms): 4,056 to 8,958 s each on 16 vCPUs (Intel Xeon).", "rev-vdW-DF2 single point of a molecule in our DFT code, with a search for lower electronic states, 3 runs (2 to 23 atoms): 10 to 47 s each on 8 vCPUs (AMD EPYC, Intel Xeon).", "optB88-vdW single point of a molecule in our DFT code, with a search for lower electronic states, 3 runs (2 to 23 atoms): 9 to 43 s each on 8 vCPUs (AMD EPYC, Intel Xeon).", "HSE06-D3(BJ) single point of a molecule in our DFT code, with a search for lower electronic states, 2 runs (2 atoms): 9 to 10 s each on 8 vCPUs (AMD EPYC).", "rev-vdW-DF2 single points on 4 structures in our DFT code, with a search for lower electronic states, 2 runs (143 atoms): 985 to 2,161 s each on 16 vCPUs (Intel Xeon).", "optB88-vdW single points on 4 structures in our DFT code, with a search for lower electronic states, 2 runs (143 atoms): 1,560 to 1,696 s each on 16 vCPUs (Intel Xeon).", "HSE06-D3(BJ) single points on 4 structures in our DFT code, with a search for lower electronic states, 2 runs (143 atoms): 11,978 to 18,566 s each on 16 vCPUs (Intel Xeon).", "rev-vdW-DF2 single points on 5 structures in our DFT code, with a search for lower electronic states (143 atoms): 1,114 s on 16 vCPUs (Intel Xeon).", "optB88-vdW single points on 5 structures in our DFT code, with a search for lower electronic states (143 atoms): 2,310 s on 16 vCPUs (Intel Xeon).", "HSE06-D3(BJ) single points on 5 structures in our DFT code, with a search for lower electronic states (143 atoms): 24,809 s on 16 vCPUs (Intel Xeon).", "HSE06-D3(BJ) single point of a molecule in our DFT code, with a search for lower electronic states (23 atoms): 195 s on 16 vCPUs (Intel Xeon).", "r²SCAN+rVV10 force constants by finite differences in our DFT code, 13 runs (120 to 143 atoms): 1,011 to 8,738 s each on 16 vCPUs (AMD EPYC, Intel Xeon).", "r²SCAN+rVV10 force constants by finite differences in our DFT code, 2 runs (2 to 23 atoms): 25 to 1,996 s each on 8 vCPUs (AMD EPYC, Intel Xeon).", "r²SCAN+rVV10 relaxation in our DFT code, with the learned potential PET-MAD choosing the steps (120 atoms): 413 s on 16 vCPUs (AMD EPYC).", "HSE06-D3(BJ) single point in our DFT code, with a search for lower electronic states (120 atoms): 44 s on one H100."]}